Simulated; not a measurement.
{"formula": "MoP2", "space_group": "Cmc2_1", "property": "surface energy and work function", "of": {"face": "(1 0 0)", "termination": "MoP2, with MoP2 at 1.58 Å beneath it as cut"}, "method": {"name": "r²SCAN on a slab", "program": "dft", "known_error": "In our r²SCAN tests, work functions were 0.2 eV too low on average and up to 0.7 (37 faces of 16 crystals), and five elements' mean surface energies within 21% of measurement; compounds' are untested."}, "notes": ["The surface stress is rough: in our test on one face of a metal, it went from 0.8 to 1.9 N/m with the mesh and the thickness.", "The cut breaks 21.4 Mo–P (2.48 to 2.50 Å) and 7.1 Mo–Mo (3.16 Å) bonds per nm², for the two new faces together.", "The slab is bare and stoichiometric. A learned potential (PET-OMat) chose its cut and starting positions, from which r²SCAN relaxed it. A reconstruction may have been missed, and no other thickness was tried."], "caution": "The crystal's structure or ground state is in some doubt; see the notes after the results.", "values": {"surface_energy_J_per_m2": 2.43, "work_function_eV": 4.31, "tensile_surface_stress_averaged_over_directions_N_per_m": 1.0, "outer_atoms_move_out_from_slab_middle_A": {"Mo": -0.17, "P": {"least": -0.15, "greatest": 0.1}}}, "structure": {"cell": {"a": 3.162, "b": 11.197, "c": 5.001}, "sites": [["Mo", "4a", 0, 0.0934, 0], ["P", "4a", 0, 0.2995, 0.1967], ["P", "4a", 0, 0.4311, 0.8808]], "relaxed_in": "r²SCAN", "starting_structure": "a calculated one from the Materials Project", "slab": {"atoms": 42, "thickness_A": 11.1, "surface_cell": {"a": 5.0, "b": 11.2, "gamma": 90.0}}}, "ground_state": {"method": "r²SCAN", "program": "dft", "energy_above_hull_meV_per_atom": 0, "magnetic_order": "none"}, "notes_on_the_results": {"notes": ["Another cut of this face gives 2.1 J/m².", "The remaining notes are on the crystal's structure and ground state.", "Learned potentials relaxed some other structures of this formula and put them higher, and DFT didn't calculate them, so one may still be lower."]}, "run_times": {"this_property": ["The learned potential PET-OMat, first guess at the structure, which DFT may not use (6 atoms): 9 s on 4 vCPUs (AMD EPYC).", "The learned potential PET-OMat, screening and relaxations of candidate slabs, 3 runs (at most 112 atoms): from 25 s (1 face) to 2.3 min (13 faces) on 16 vCPUs, summing to 3.2 min.", "r²SCAN relaxation in a fixed cell, 5 runs (cell with vacuum): from 16 s (18 atoms, 96 k-points, 6 steps) to 2.8 min (48 atoms, 30 k-points, 6 steps) on 16 vCPUs (AMD EPYC), summing to 6.8 min.", "r²SCAN single point, 3 runs: from 47 s (6 atoms, 2,376 k-points) to 97 s (18 atoms, 198 k-points, cell with vacuum) on 4 vCPUs (Intel Xeon), summing to 3.4 min.", "r²SCAN single point, 6 runs: from 24 s (6 atoms, 2,255 k-points) to 2.0 min (48 atoms, 72 k-points, cell with vacuum) on 16 vCPUs, summing to 6.8 min.", "Together these used 4.7 vCPU-hours.", "These runs were for 5 cuts of its faces together."]}}